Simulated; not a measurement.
{"formula": "Y3AuGe3", "space_group": "C2/m", "property": "Bader charges", "method": {"name": "r²SCAN, with Bader's analysis of the density", "program": "our DFT code", "known_error": "In our tests on over 100 crystals, our DFT code's and VASP's mean charges of an element differed by 0.01 e in the median, and by about 0.3 e at most, in perchlorates, where our DFT code's match a calculation with all the electrons."}, "notes": ["Sites are numbered by element in the order of the structure's list, and are given only where an element's atoms differ by 0.05 e or more.", "A Bader charge is not an oxidation state: in a salt it's usually smaller, and in an alloy it also counts how the atoms share the space.", "Our own script averages the atoms' charges, and gives any maximum of the density on a bond between two like atoms of a non-metal or metalloid to those atoms.", "Electrons between the atoms, as in an electride, count as an atom's unless the density has a maximum there.", "The values leave out spin–orbit coupling."], "structure": {"cell": {"a": 10.714, "b": 4.328, "c": 14.02, "beta": 110.06}, "sites": [["Y", "4i", 0.0304, 0, 0.3772], ["Y", "4i", 0.1031, 0, 0.9256], ["Y", "4i", 0.2399, 0, 0.2224], ["Au", "4i", 0.2576, 0, 0.6129], ["Ge", "4i", 0.3726, 0, 0.4574], ["Ge", "4i", 0.379, 0, 0.925], ["Ge", "4i", 0.4783, 0, 0.7739]], "relaxed_in": "r²SCAN", "starting_structure": "a calculated one from the Alexandria database"}, "values": {"mean_charges_e": {"Y": 1.6, "Au": -1.23, "Ge": -1.19}, "charges_of_unlike_sites_e": {"Y1": 1.67, "Y2": 1.53, "Y3": 1.59, "Ge1": -0.55, "Ge2": -1.6, "Ge3": -1.41}, "mean_basin_volumes_Å3": {"Y": 16.6, "Au": 25.3, "Ge": 25.8}}, "ground_state": {"method": "r²SCAN", "program": "our DFT code", "energy_above_hull_meV_per_atom": 31, "magnetic_order": "none"}, "run_times": {"this_property": ["Our DFT code, r²SCAN single point with Bader charges (14 atoms, 288 k-points): 20 s on 16 vCPUs (AMD EPYC)."]}}